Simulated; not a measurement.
{"formula": "Bi6Cu3S10I", "space_group": "Pnma", "property": "relaxed structure and ground state", "method": {"name": "r²SCAN", "program": "VASP 6.6.1", "in_general": "The crystal is relaxed with density functional theory in VASP, a plane-wave PAW code, using r²SCAN, a meta-GGA functional, with spin. DFT starts from a learned potential's guess (PET-MAD or PET-OMat) where that lies near the starting structure, and from the starting structure too where the guess goes far. A few collinear magnetic orders are tried wherever a moment survives, and the relaxation keeps the starting symmetry unless such an order lowers it. All this is at 0 K, for perfectly ordered crystals, without zero-point energy, spin–orbit coupling, a Hubbard U or long-range dispersion forces. VASP gives the energies, forces and stresses, and our own optimiser moves the atoms and the cell, with the stress corrected for the finite cutoff.", "caveats": ["Spin–orbit coupling, which is left out, may narrow or close this gap. In our tests on 266 insulators with bismuth, pooled over methods from PBE and r²SCAN to hybrids and G₀W₀, it took 0.45 eV off the gap in the median, and up to 1.7."]}, "structure": {"cell": {"a": 17.609, "b": 4.001, "c": 27.484}, "sites": [["Bi", "4c", 0.0132, 0.25, 0.1485], ["Bi", "4c", 0.1343, 0.25, 0.7412], ["Bi", "4c", 0.2429, 0.25, 0.3442], ["Bi", "4c", 0.3389, 0.25, 0.0744], ["Bi", "4c", 0.4012, 0.25, 0.507], ["Bi", "4c", 0.4546, 0.25, 0.9374], ["Cu", "4c", 0.0528, 0.25, 0.3125], ["Cu", "4c", 0.3178, 0.25, 0.6145], ["Cu", "4c", 0.3396, 0.25, 0.7507], ["S", "4c", 0.0311, 0.25, 0.9473], ["S", "4c", 0.0818, 0.25, 0.5122], ["S", "4c", 0.1341, 0.25, 0.0784], ["S", "4c", 0.1466, 0.25, 0.8365], ["S", "4c", 0.1956, 0.25, 0.6345], ["S", "4c", 0.24, 0.25, 0.2491], ["S", "4c", 0.3788, 0.25, 0.8301], ["S", "4c", 0.3997, 0.25, 0.6792], ["S", "4c", 0.4716, 0.25, 0.2515], ["S", "4c", 0.4775, 0.25, 0.1154], ["I", "4c", 0.2514, 0.25, 0.9545]], "relaxed_in": "r²SCAN", "starting_structure": "a measured one from the Crystallography Open Database", "before_relaxation": {"space_group": "Pnma", "cell": {"a": 17.476, "b": 4.008, "c": 27.391}, "sites": [["Bi", "4c", 0.0088, 0.25, 0.1457], ["Bi", "4c", 0.136, 0.25, 0.7421], ["Bi", "4c", 0.2433, 0.25, 0.345], ["Bi", "4c", 0.336, 0.25, 0.0738], ["Bi", "4c", 0.3998, 0.25, 0.5067], ["Bi", "4c", 0.4566, 0.25, 0.9375], ["Cu", "4c", 0.0509, 0.25, 0.3115], ["Cu", "4c", 0.3174, 0.25, 0.6191], ["Cu", "4c", 0.3503, 0.25, 0.7523], ["S", "4c", 0.0297, 0.25, 0.9464], ["S", "4c", 0.0836, 0.25, 0.5116], ["S", "4c", 0.1372, 0.25, 0.0764], ["S", "4c", 0.1425, 0.25, 0.8371], ["S", "4c", 0.1929, 0.25, 0.635], ["S", "4c", 0.24, 0.25, 0.2498], ["S", "4c", 0.3757, 0.25, 0.834], ["S", "4c", 0.4068, 0.25, 0.679], ["S", "4c", 0.4705, 0.25, 0.2522], ["S", "4c", 0.4746, 0.25, 0.1147], ["I", "4c", 0.2506, 0.25, 0.9546]]}}, "values": {"volume_Å3_per_atom": 24.2, "density_g_per_cm3": 6.49, "formation_energy_eV_per_atom": -0.389, "cohesive_energy_eV_per_atom": 3.18, "band_gap_eV": 0.77, "least_direct_gap_eV": 0.77, "magnetic_order": "none"}, "measured": ["Measured at an unlisted temperature: a = 17.476 Å, b = 4.008 Å and c = 27.391 Å (Liang et al., Journal of Solid State Chemistry, 2015; COD 1561613). The relaxed volume is 0.9% larger. In the measured cell, the relaxed fractional coordinates put every atom within 0.20 Å of its measured place."], "notes_on_the_results": {"notes": ["Relaxed Bi₆Cu₃S₁₀I: space group Pnma, 80 atoms in the primitive cell, 24.20 Å³ per atom, 6.49 g/cm³", "Neighbours: Bi1 has 8 S (4 at 2.66 to 2.87 and 4 at 3.40 to 3.48 Å). Bi2 has 6 S at 2.63 to 3.13 Å [BiS₆ octahedron, uneven bonds, angles 79 to 109°]. Bi3 has 5 S (1 at 2.61, 2 at 2.80 and 2 at 2.96 Å), 3 Cu (1 at 3.46 and 2 at 3.57 Å) and 2 I at 3.63 Å. Bi4 has 5 S (2 at 2.66, 1 at 2.69 and 2 at 2.98 Å), 2 Cu at 3.58 Å and 1 I at 3.64 Å [1 more S at 3.61 Å]. Bi5 has 5 S (1 at 2.61, 2 at 2.85 and 2 at 2.87 Å), 1 Cu at 3.30 Å and 2 I at 3.65 Å. Bi6 has 6 S at 2.63 to 3.24 Å and 1 I at 3.61 Å. Cu1 and Cu3 have 4 S at 2.23 to 2.44 Å [CuS₄, with angles of 96 to 134°]. Cu2 has 4 S (1 at 2.22, 1 at 2.29 and 2 at 2.39 Å) and 1 Bi at 3.30 Å [CuS₄, with angles of 96, 114, 115 and 116°]. S1 has 5 Bi (1 at 2.61, 2 at 2.85 and 2 at 3.40 Å). S2 has 5 Bi (1 at 2.63, 2 at 2.94 and 2 at 2.98 Å). S3 has 2 Cu at 2.39 Å (114° apart) and 3 Bi at 2.87 Å. S4 has 3 Bi (1 at 2.63 and 2 at 2.80 Å). S5 has 1 Cu at 2.22 Å and 3 Bi (2 at 2.66 and 1 at 3.13 Å). S6 has 2 Cu at 2.44 Å and 3 Bi (1 at 2.61 and 2 at 2.99 Å). S7 has 3 Cu (1 at 2.29 and 2 at 2.38 Å) and 3 Bi (2 at 2.96 and 1 at 3.24 Å). S8 has 2 Cu at 2.23 and 2.29 Å (113° apart) and 2 Bi at 2.66 Å. S9 and S10 have 1 Cu at 2.27 to 2.38 Å and 3 Bi at 2.69 to 2.85 Å. I has 6 Bi at 3.61 to 3.65 Å. The shortest Cu–Cu distance is 3.24 Å.", "Formation energy: −0.389 eV per atom, from rhombohedral Bi (space group R-3m), fcc Cu (space group Fm-3m), orthorhombic S₈ (space group Fddd) and solid I₂ (space group Cmce).", "Magnetism: no moments survive from a start with parallel spins.", "Band gap (r²SCAN): 0.77 eV, direct, at Γ. Spin–orbit coupling, which is left out, may narrow or close this gap. In our tests on 266 insulators with bismuth, pooled over methods from PBE and r²SCAN to hybrids and G₀W₀, it took 0.45 eV off the gap in the median, and up to 1.7."]}, "run_times": {"this_calculation": ["The learned potential PET-MAD, first guess at the structure, which DFT may not use (80 atoms): 14 s on 4 vCPUs (AMD EPYC).", "VASP, r²SCAN single point (80 atoms, 5 k-points, spin-polarised, light settings): 48 min on 16 vCPUs (Intel Xeon).", "VASP, r²SCAN single point (80 atoms, 32 k-points): 2.7 h on 32 vCPUs (Intel Xeon).", "The learned potential PET-OMat, finite-difference Hessian to precondition DFT's relaxation, 2 runs (80 atoms): 18 to 21 s each on 4 vCPUs.", "VASP, r²SCAN relaxation, 2 runs (80 atoms): 5.0 h (12 k-points, 5 steps) and 7.5 h (8 k-points, 10 steps) on 32 vCPUs (AMD EPYC).", "VASP, r²SCAN single point with band energies (80 atoms, 12 k-points, bands at 40 k-points): 3.6 h on 32 vCPUs (AMD EPYC).", "Together these used 613 vCPU-hours."]}}